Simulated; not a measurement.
{"formula": "CsBr", "space_group": "Pm-3m", "property": "sound speeds, the Debye temperature, and rough estimates of the thermal conductivity", "method": {"name": "Christoffel's equation for sound, starting from the crystal as relaxed in revPBE+D3", "program": "dft", "run_in": "revPBE+D3", "by_quantity": ["Debye temperature, longitudinal speed of sound, transverse speed of sound: revPBE+D3, from the elastic constants"], "in_general": "The elastic constants, from strained cells in the ground state's own method, give the speeds and the Debye temperature. Cahill's model gives the conductivity of a glass, and Slack's formula a rough one for the crystal, with no scattering calculated and the anharmonicity guessed from Poisson's ratio. In our test on 51 measured crystals, with r²SCAN's elastic constants, Slack's was typically off by a factor of 2.6, either way. The ground state's own program gives the stresses. Our own scripts fit the elastic constants to them, and apply the published formulas."}, "structure": {"cell": {"a": 4.364}, "sites": [["Cs", "1a", 0, 0, 0], ["Br", "1b", 0.5, 0.5, 0.5]], "relaxed_in": "revPBE+D3", "starting_structure": "a measured one from the Crystallography Open Database"}, "values": {"longitudinal_sound_speed_of_a_polycrystal_in_km/s": 2.28, "shear_sound_speed_of_a_polycrystal_in_km/s": 1.33, "Debye_mean_of_the_sound_speeds_in_km/s": 1.47, "highest_sound_speed_in_any_direction_in_km/s": 2.48, "lowest_sound_speed_in_any_direction_in_km/s": 1.19, "acoustic_impedance_of_a_polycrystal_in_MRayl": 9.7, "Debye_temperature_from_the_elastic_constants_in_K": 126, "least_lattice_thermal_conductivity_at_300_K_by_Cahill's_model_in_W/(m_K)": 0.23, "lattice_thermal_conductivity_at_300_K_by_Slack's_formula_in_W/(m_K)": 2.4}, "notes_on_the_results": {"notes": ["Sound, from the elastic constants by the DFT code's revPBE+D3: in a polycrystal 2.28 km/s lengthwise and 1.33 in shear, from a bulk modulus of 12.0 GPa, a shear modulus of 7.6 GPa and a density of 4.25 g/cm³. Its acoustic impedance is 9.7 MRayl.", "The three waves' speeds in km/s are 2.48, 1.19 and 1.19 along a. Over all directions they range from 1.19 to 2.48.", "Debye temperature: 126 K, from a mean speed of 1.47 km/s, which is over the single crystal's directions and weights the slowest waves most.", "Cahill's model gives 0.23 W/(m K) at 300 K for the conductivity that its lattice would have as a glass, which is roughly the least that it could have.", "Slack's formula gives 2.4 W/(m K) at 300 K, for 2 atoms in the primitive cell and a Grüneisen parameter of 1.45, which is only guessed from Poisson's ratio, 0.24. No scattering of phonons was calculated."]}, "run_times": {"this_calculation": ["revPBE+D3 relaxation in a fixed cell for the elastic constants, 2 runs (2 atoms, 256 k-points, 1 step): 2 s each on 4 vCPUs (Intel Xeon)."]}}